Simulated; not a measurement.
{"property": "adsorption energy beyond DFT", "adsorbate": "CH4", "adsorbate_name": "methane", "adsorbate_formula": "CH4", "surface": "α-cristobalite SiO₂(101) with 4.9 single silanols per nm²", "series": ["Adsorption of the hydrides of C, N, O and F on α-cristobalite SiO₂(101) with 4.9 single silanols per nm², changing the element", "Adsorption of the fluoromethanes on α-cristobalite SiO₂(101) with 4.9 single silanols per nm², changing the number of F", "Adsorption of CHx on α-cristobalite SiO₂(101) with 4.9 single silanols per nm², changing the number of H", "Adsorption of the straight alkanes on α-cristobalite SiO₂(101) with 4.9 single silanols per nm², changing the chain's length", "Adsorption of compounds of C on α-cristobalite SiO₂(101) with 4.9 single silanols per nm², changing the ligands", "Adsorption of the compounds MH4 on α-cristobalite SiO₂(101) with 4.9 single silanols per nm², changing the central atom M", "Adsorption of CH4 on hydroxylated crystalline oxides, changing the oxide", "Adsorption of CH4 on hydroxylated SiO₂, changing its form and face", "Adsorption of CH4 on the metals, nitrides and oxides that meet in selective deposition, changing the surface", "Adsorption of CH4 on α-cristobalite SiO₂(101), changing how the surface is ended"], "definition": "The energy of the slab with one adsorbate, less those of the relaxed clean slab and the free adsorbate, so that a negative one means binding. It has no zero-point, thermal or spin–orbit term.", "slab": "The slab was cut from the bulk crystal, with two sheets of tetrahedra. Its lowest layers are held at the bulk's places, and their cut bonds are capped with H. Its top was annealed with the learned potential PET-MAD-S 1.6, and r²SCAN+rVV10 then chose among several forms. Its cell has 64 O, 32 Si and 16 H, and one adsorbate on one side, which is 0.61 per nm².", "structures": "A value beyond DFT is from single points on r²SCAN+rVV10's lattice and structures, and not at its own minimum. The structure with the adsorbate is the lowest found in which it stays whole, from poses that learned potentials proposed. No atom of it is within bonding distance of the surface, and it has no ordinary hydrogen bond.", "methods": {"RPA": "Exact exchange and the RPA's correlation on PBEsol's orbitals, with PAW, cutoffs of 570 eV for the orbitals and 200 eV for the response, and the DFT code's own corrections for that cutoff and for the mesh. It takes the whole slab, without spin, in a cell 22 Å high, with the Γ point, and the free adsorbate in a box. rSE adds renormalised single excitations.", "CCSD(T)-corrected": "The slab's value in RPA+rSE, plus CCSD(T)'s less RPA+rSE's on the slab's atoms that lie round the adsorbate, which are cut alike from the clean slab. With H on their 10 cut bonds they make the cluster H14O12Si7. CCSD(T) is MP2, extrapolated from triple- and quadruple-zeta sets with half of the counterpoise correction, plus its difference from MP2 in the smaller set, with frozen cores, frozen natural orbitals and a tolerance of 1 meV. The sets are correlation-consistent, with diffuse functions on O. The cluster's RPA is extrapolated like its MP2, and its functionals take the larger set.", "the functionals": "Plane-wave PAW DFT, with a dipole correction and Gaussian smearing of 0.01 eV, extrapolated to none. r²SCAN+rVV10 relaxed the slabs at a cutoff of 570 eV with the Γ point. rev-vdW-DF2, RPBE-D3, HSE06-D3 and ωB97M-V are self-consistent single points on those structures, at 510 eV (570 for ωB97M-V). D3 is the dftd3 library's, with zero damping for RPBE and Becke–Johnson damping for HSE06. The free adsorbate is in a box, at Γ. The DFT code's cutoffs are the middle of a smooth edge, and its single points have its search for lower electronic states. The slab's runs have no spin, and that with the adsorbate was tested for a magnetic state."}, "known_errors": {"beyond DFT": "Against 14 measured energies of small molecules on hydroxylated silica, CCSD(T)-corrected erred by 0.43 eV (79%) on average, nearly all by binding too strongly, which missed our marks; r²SCAN+rVV10 erred by 0.51 eV (95%) in the same cases. All but one set a powder against the best site of one patch of glass, which is a hollow or a strained Si. In tests of convergence alone, a finer mesh or a higher response cutoff moved the RPA by 0.01 eV (1%) on average. A larger cluster moved the corrected value by 0.01 eV (1%). It also keeps the difference between RPA+rSE in plane waves and in Gaussians, which was 0.02 eV (2%) on average and 0.09 eV at most.", "the functionals": "Against 14 measured energies of small molecules on hydroxylated silica, r²SCAN+rVV10 failed our check. It missed them by 0.51 eV on average (95% of their mean), mostly binding too strongly, and changes between like cases by 0.30 eV (326%). The other methods' errors in the energies were 83% in rev-vdW-DF2, 78% in RPBE-D3, 101% in HSE06-D3 and 93% in ωB97M-V. All but one of those cases set a powder against the best site of a small patch of glass, which has deep hollows and strained Si. They leave out additions across a Si–O bond, by a rule made after the first results. On quartz, the one crystal, r²SCAN+rVV10's error was 5%. In 76 adsorptions of molecules on silicon and, less often, its oxide and nitride, mostly weak ones, the mean differences from our values corrected to CCSD(T) were 8% (0.05 eV) for r²SCAN+rVV10, 10% for rev-vdW-DF2, 12% for ωB97M-V, 15% for RPBE-D3 and 17% for HSE06-D3. In 70 random cases, two searches that were at least as thorough as this one differed by over 0.05 eV in five (by up to 1.2 eV, or about 50%), and in a sixth only one of them found a minimum with the molecule whole. So a lower structure is missed in a few per cent or more. In 25 cases, 1.3 to 2 times the area moved the energy by 0.02 eV on average (1%), and 0.19 at most. In 27 cases on nine crystalline faces, a slab half as thick again moved it by 0.01 eV on average (1%) and 0.08 at most, but on rutile TiO₂(110) the thickness moved it by up to 0.3 eV (12%)."}, "adsorption_energy_eV": {"CCSD(T)-corrected": -0.14, "RPA+rSE": -0.14, "RPA": -0.11, "r²SCAN+rVV10": -0.17, "rev-vdW-DF2": -0.13, "RPBE-D3": -0.15, "HSE06-D3": -0.18, "ωB97M-V": -0.17}, "agreement": "All the methods agree on the sign.", "parts_of_RPA+rSE_eV": {"without_correlation": 0.1, "RPA_correlation": -0.21, "single_excitations": -0.03}, "the_cluster": {"adsorption_energy_on_it_alone_eV": {"r²SCAN+rVV10": -0.13, "ωB97M-V": -0.13, "Hartree–Fock": 0.08, "MP2": -0.11, "RPA": -0.08, "RPA+rSE": -0.12, "CCSD(T)": -0.12}, "the_slab's_CCSD(T)_value_with_r²SCAN+rVV10_in_place_of_RPA+rSE_eV": -0.15, "whole_counterpoise_correction_of_extrapolated_MP2_eV": 0.004, "largest_T1_diagnostic": 0.012, "structure": {"about": "In Å, with z along the outward normal. The cluster's last 10 H are its caps.", "adsorbate": ["C 0.00 0.00 0.00", "H 0.93 0.01 0.56", "H -0.40 -1.01 0.03", "H 0.19 0.29 -1.03", "H -0.70 0.70 0.45"], "cluster": ["O -2.37 -2.98 -4.23", "Si -1.56 -1.58 -4.23", "O -2.54 -0.34 -3.90", "Si 3.26 -0.66 -3.62", "Si -0.45 2.55 -3.63", "O 1.00 1.93 -3.34", "O -0.33 4.12 -3.29", "O 3.38 0.91 -3.26", "Si 2.56 2.30 -3.13", "Si -2.86 -4.07 -3.12", "O -0.39 -1.57 -3.12", "Si 0.93 -2.43 -2.78", "Si -2.79 0.79 -2.76", "O 2.20 -1.43 -2.67", "O -1.53 1.80 -2.68", "O 2.81 2.97 -1.66", "O -2.64 -3.47 -1.63", "H 3.72 2.93 -1.34", "H -1.73 -3.44 -1.32", "O 0.60 -3.19 -1.37", "O -3.12 0.13 -1.31", "H 0.95 -4.08 -1.25", "H -2.43 -0.38 -0.87", "H -0.94 -1.39 -5.57", "H 2.83 -0.86 -5.03", "H 4.61 -1.22 -3.38", "H -0.88 2.32 -5.04", "H -0.83 4.93 -3.21", "H 3.02 3.25 -4.17", "H -4.29 -4.42 -3.34", "H -2.09 -5.32 -3.29", "H 1.15 -3.44 -3.85", "H -4.03 1.53 -3.09"]}}, "run_times": ["r²SCAN+rVV10 and ωB97M-V on capped clusters or the free adsorbate, in a quadruple-zeta basis, in the DFT code (38 atoms): 9 s on one H200.", "r²SCAN+rVV10 and ωB97M-V on capped clusters or the free adsorbate, in a quadruple-zeta basis, in the DFT code (5 atoms): 3 s on 16 vCPUs (AMD EPYC).", "MP2 on capped clusters or the adsorbate, in triple- and quadruple-zeta bases, in the DFT code (38 atoms): 92 s on one H200.", "MP2 on capped clusters or the adsorbate, in triple- and quadruple-zeta bases, in the DFT code (5 atoms): 3 s on 16 vCPUs (AMD EPYC).", "the RPA on PBEsol's orbitals, for capped clusters or the adsorbate, in triple- and quadruple-zeta bases, in the DFT code (38 atoms): 76 s on one H200.", "the RPA on PBEsol's orbitals, for capped clusters or the adsorbate, in triple- and quadruple-zeta bases, in the DFT code (5 atoms): 3 s on 16 vCPUs (AMD EPYC).", "CCSD(T) on capped clusters or the free adsorbate, in a triple-zeta basis, in the DFT code (38 atoms): 31 s on one H200.", "CCSD(T) on capped clusters or the free adsorbate, in a triple-zeta basis, in the DFT code (5 atoms): 3 s on 16 vCPUs (AMD EPYC).", "the RPA on PBEsol's orbitals, in the DFT code, 2 runs (112 to 117 atoms): 80 to 83 s each on one H200.", "the RPA on PBEsol's orbitals, for the free adsorbate, in the DFT code (5 atoms): 16 s on one H200."]}